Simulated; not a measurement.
{"formula": "Sn", "space_group": "Fd-3m", "property": "relaxed structure and ground state", "method": {"name": "LAK", "program": "VASP 6.6.1", "in_general": "The crystal is relaxed with density functional theory in VASP, a plane-wave PAW code, using LAK, a meta-GGA functional, with spin. DFT starts from a learned potential's guess (PET-MAD or PET-OMat) where that lies near the starting structure, and from the starting structure too where the guess goes far. A few collinear magnetic orders are tried wherever a moment survives, and the relaxation keeps the starting symmetry unless such an order lowers it. All this is at 0 K, for perfectly ordered crystals, without zero-point energy, spin–orbit coupling, a Hubbard U or long-range dispersion forces. VASP gives the energies, forces and stresses, and our own optimiser moves the atoms and the cell, with the stress corrected for the finite cutoff."}, "notes": ["Formation energy: 0.000 eV per atom, from grey Sn (space group Fd-3m)."], "structure": {"origin_choice": 2, "cell": {"a": 6.752}, "sites": [["Sn", "8a", 0.125, 0.125, 0.125]], "relaxed_in": "LAK", "starting_structure": "a measured one from the Crystallography Open Database", "before_relaxation": {"space_group": "Fd-3m", "origin_choice": 2, "cell": {"a": 6.491}, "sites": [["Sn", "8a", 0.125, 0.125, 0.125]]}}, "values": {"volume_Å3_per_atom": 38.48, "density_g_per_cm3": 5.12, "formation_energy_eV_per_atom": 0.0, "band_gap_eV": 0.0, "magnetic_order": "none"}, "measured": ["Measured at an unlisted temperature: a = 6.491 Å (Wyckoff, Crystal Structures, volume 1, 1963; COD 9008568). The relaxed volume is 12.6% larger."], "notes_on_the_results": {"notes": ["Relaxed Sn: space group Fd-3m, 2 atoms in the primitive cell, 38.48 Å³ per atom, 5.12 g/cm³", "Neighbours: Sn has 4 Sn at 2.92 Å [tetrahedron].", "Magnetism: no moments survive from a start with parallel spins.", "Band gap (LAK): none, or under 0.05 eV, as the valence and conduction bands touch or nearly do. The density of states at the Fermi level, averaged over about 0.1 eV, is 0.02 per eV per atom."]}, "run_times": {"this_calculation": ["VASP, LAK single point (2 atoms, 4×4×4 k-mesh, spin-polarised, light settings): 39 s on 4 vCPUs (AMD EPYC).", "The learned potential PET-OMat, finite-difference Hessian to precondition DFT's relaxation, 2 runs (2 atoms): 10 to 11 s each on 4 vCPUs (AMD EPYC).", "VASP, LAK relaxation, 2 runs (2 atoms): 2.8 min (11×11×11 k-mesh, 3 steps) and 5.1 min (9×9×9 k-mesh, 4 steps) on 4 vCPUs.", "VASP, LAK single point with band energies (2 atoms, 8×8×8 k-mesh, bands at 243 k-points): 6.7 min on 4 vCPUs (AMD EPYC).", "Together these used 63 vCPU-minutes."]}}